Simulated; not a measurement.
{"formula": "MoC", "space_group": "P6_3/mmc", "property": "relaxed structure and ground state", "method": {"name": "rev-vdW-DF2", "program": "VASP 6.6.1", "in_general": "The crystal is relaxed with density functional theory in VASP, a plane-wave PAW code, using rev-vdW-DF2, a nonlocal van der Waals functional, with spin. DFT starts from a learned potential's guess (PET-MAD or PET-OMat) where that lies near the starting structure, and from the starting structure too where the guess goes far. A few collinear magnetic orders are tried wherever a moment survives, and the relaxation keeps the starting symmetry unless such an order lowers it. All this is at 0 K, for perfectly ordered crystals, without zero-point energy, spin–orbit coupling or a Hubbard U. VASP gives the energies, forces and stresses, and our own optimiser moves the atoms and the cell, with the stress corrected for the finite cutoff."}, "structure": {"cell": {"a": 3.004, "c": 10.678}, "sites": [["Mo", "4f", "1/3", "2/3", 0.6201], ["C", "2a", 0, 0, 0], ["C", "2c", "1/3", "2/3", 0.25]], "relaxed_in": "rev-vdW-DF2", "starting_structure": "a calculated one from the Materials Project", "before_relaxation": {"space_group": "P6_3/mmc", "cell": {"a": 2.993, "c": 10.93}, "sites": [["Mo", "4f", "1/3", "2/3", 0.6212], ["C", "2a", 0, 0, 0], ["C", "2c", "1/3", "2/3", 0.25]]}}, "values": {"volume_Å3_per_atom": 10.43, "density_g_per_cm3": 8.59, "formation_energy_eV_per_atom": 0.011, "band_gap_eV": 0.0, "magnetic_order": "none"}, "notes_on_the_results": {"notes": ["Relaxed MoC: space group P6_3/mmc, 8 atoms in the primitive cell, 10.43 Å³ per atom, 8.59 g/cm³", "Neighbours: Mo has 6 C (3 at 2.16 and 3 at 2.22 Å) and 10 Mo (1 at 2.78, 6 at 3.00 and 3 at 3.10 Å) [MoC₆ octahedron, angles 85 to 93°]. C1 has 6 Mo at 2.16 Å. C2 has 6 Mo at 2.22 Å.", "DFT ends in this structure both from the starting structure and from a learned potential's guess.", "Formation energy: 0.011 eV per atom, from bcc Mo (space group Im-3m) and graphite (space group P6_3/mmc).", "Magnetism: no moments. No lower state came from starting with parallel spins.", "Band gap (rev-vdW-DF2): none, so it is a metal. The density of states at the Fermi level, averaged over about 0.1 eV, is 0.69 per eV per atom."]}, "run_times": {"this_calculation": ["The learned potential PET-MAD, first guess at the structure, which DFT may not use (8 atoms): 12 s on 4 vCPUs (AMD EPYC).", "VASP, rev-vdW-DF2 single point, 5 runs (8 atoms): from 40 s (72 k-points, spin-polarised, light settings) to 84 s (676 k-points) on 16 vCPUs, summing to 4.4 min.", "The learned potential PET-OMat, finite-difference Hessian to precondition DFT's relaxation, 3 runs (8 atoms): 9 to 11 s each on 4 vCPUs (AMD EPYC), summing to 30 s.", "VASP, rev-vdW-DF2 relaxation, 3 runs (8 atoms): from 93 s (98 k-points, 3 steps) to 3.8 min (676 k-points, 5 steps) on 16 vCPUs, summing to 9.1 min.", "VASP, rev-vdW-DF2 single point with band energies (8 atoms, 676 k-points, bands at 124 k-points): 87 s on 16 vCPUs (AMD EPYC).", "Together these used 4.0 vCPU-hours."]}}